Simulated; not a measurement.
{"formula": "PbO", "space_group": "Pnma", "property": "Seebeck coefficient against doping and temperature", "of": {"carriers": "electrons"}, "method": {"name": "Boltzmann equation at a constant relaxation time, on HSE06's bands with spin–orbit coupling, as our own script fitted them to its levels and r²SCAN's", "program": "The DFT code and BoltzTraP2 26.3.1", "known_error": "In our only tests with gaps over 1 eV in r²SCAN, on three oxides and TiCoSb, whose gaps reach 2.2 eV, it fell short of all 14 measured coefficients, typically by a third. Our checks add no k-points between the lines that a note describes, so a value can occasionally be off by several times what they show, above all where many bands cross near an edge, as in a supercell."}, "notes": ["Each mass is that of one parabolic band with as many electrons and the same conductivity or Seebeck coefficient.", "The values without an axis are for grains of all orientations side by side.", "While one sign of carrier conducts, the coefficient depends on how the relaxation time changes with energy, and not on its length. The second set of values has scattering in proportion to the density of states, which in doped crystals missed measurements by more, nearly always falling short, and sometimes had the wrong sign.", "Doping only moves the Fermi level in the static crystal's bands, which is crude at 10²¹ per cm³. Phonon drag and polarons are left out, and whether the crystal can be so doped or so heated isn't calculated.", "The remaining notes are on the crystal's structure and ground state.", "The gap in r²SCAN+rVV10 is typically 20 to 30% too narrow, by our tests.", "With spin–orbit coupling a gap in r²SCAN+rVV10 is usually too narrow, so it needn't be nearer the real one than the gap without."], "caution": "The crystal's structure or ground state is in some doubt; see the notes after the results.", "values": {"net_doping_per_cm3": [1e+18, 1e+19, 1e+20, 1e+21], "seebeck_coefficient_microvolt_per_K": {"300 K": [-436, -247, -104, -26], "600 K": [-550, -354, -176, -51], "900 K": [-612, -414, -226, -78]}, "seebeck_coefficient_with_scattering_by_density_of_states_microvolt_per_K": {"300 K": [-366, -177, -58, -3], "600 K": [-471, -277, -115, -11], "900 K": [-535, -339, -159, -24]}, "seebeck_coefficient_by_axis_microvolt_per_K": {"a": {"300 K": [-437, -248, -104, -23], "600 K": [-551, -355, -177, -50], "900 K": [-612, -415, -226, -80]}, "b": {"300 K": [-450, -262, -113, -28], "600 K": [-564, -368, -185, -54], "900 K": [-622, -425, -234, -80]}, "c": {"300 K": [-428, -238, -96, -25], "600 K": [-539, -343, -168, -49], "900 K": [-603, -406, -219, -76]}}, "conductivity_over_relaxation_time_1e18_per_ohm_m_s": {"300 K": [0.089, 0.89, 8.5, 71], "600 K": [0.085, 0.85, 8.3, 68], "900 K": [0.081, 0.81, 7.9, 64]}, "conductivity_over_relaxation_time_by_axis_1e18_per_ohm_m_s": {"a": {"300 K": [0.057, 0.57, 5.5, 46], "600 K": [0.055, 0.55, 5.4, 43], "900 K": [0.052, 0.52, 5.1, 41]}, "b": {"300 K": [0.079, 0.8, 8.8, 83], "600 K": [0.085, 0.86, 8.8, 79], "900 K": [0.086, 0.86, 8.6, 75]}, "c": {"300 K": [0.13, 1.3, 11, 86], "600 K": [0.12, 1.1, 11, 81], "900 K": [0.1, 1.0, 9.9, 76]}}, "fermi_level_above_the_conduction_band_bottom_eV": {"300 K": [-0.06, 0.0, 0.11, 0.41], "600 K": [-0.19, -0.06, 0.08, 0.4], "900 K": [-0.34, -0.16, 0.04, 0.38]}, "conductivity_mass_in_electron_masses": {"300 K": [0.32, 0.32, 0.33, 0.4], "600 K": [0.33, 0.33, 0.34, 0.41], "900 K": [0.35, 0.35, 0.36, 0.44]}, "seebeck_mass_in_electron_masses": {"300 K": [0.64, 0.67, 0.81, 0.86], "600 K": [0.77, 0.78, 0.84, 0.86], "900 K": [0.83, 0.84, 0.86, 0.91]}, "highest_power_factor_over_relaxation_time_1e10_W_per_m_K2_s": {"300 K": 9.2, "600 K": 28, "900 K": 49}, "doping_at_that_power_factor_per_cm3": {"300 K": 1e+20, "600 K": 2e+20, "900 K": 3e+20}, "seebeck_coefficient_at_that_power_factor_microvolt_per_K": {"300 K": -98, "600 K": -125, "900 K": -139}, "with_a_coefficient_of_at_least_100_microvolt_per_K": {"highest_power_factor_over_relaxation_time_1e10_W_per_m_K2_s": {"300 K": 9.2}, "doping_at_that_power_factor_per_cm3": {"300 K": 1e+20}, "seebeck_coefficient_at_that_power_factor_microvolt_per_K": {"300 K": -100}}, "gap_of_these_bands_eV": 2.43}, "structure": {"cell": {"a": 12.053, "b": 3.495, "c": 3.567}, "sites": [["Pb", "4c", 0.1353, 0.25, 0.2416], ["O", "4c", 0.3175, 0.25, 0.1539]], "relaxed_in": "r²SCAN+rVV10", "starting_structure": "a calculated one from the Open Quantum Materials Database"}, "ground_state": {"method": "r²SCAN+rVV10", "program": "dft", "energy_above_hull_meV_per_atom": 35, "magnetic_order": "none"}, "notes_on_the_results": {"notes": ["The bands are r²SCAN's, corrected by a fit to HSE06's own levels at 54 k-points. Near the edges the fit misses a point that is left out of it by about 5 meV, on average.", "The bands have a gap of 2.43 eV, against a gap of 1.98 eV in r²SCAN with spin–orbit coupling.", "The sums count the calculated bands' states within 1.2 eV of the band edges, with BoltzTraP2's limit on the Fermi function's argument (fd._FD_XMAX) set to 60. For the second set, our script finds the mean squared velocity at each energy in bins of 0.005 meV, on up to eight randomly shifted k-meshes.", "BoltzTraP2 interpolated the bands from 1,762 k-points that symmetry leaves distinct, and misses further points near the edges by about 1 meV. The crystal's lattice planes lie up to 12.1 Å apart, so each k-point near a band edge was put on a line of 16 across the zone, at right angles to those planes. As a check, the sums were repeated with lines of half as many, and with a Fourier series that is smoother from one line to the next, each time with other random shifts. That changes the given tables of Seebeck coefficients and conductivities by 2% or less, with a coefficient's size taken as at least 86 μV/K and at most 500.", "The highest power factor is sought among the dopings of 10¹⁷ to 10²¹ per cm³ that give the coefficient the carriers' own sign, and leave the Fermi level within 0.5 eV of the gap. At 300 K its coefficient is under 100 μV/K in size, so the carriers' own conduction of heat would leave a poor thermoelectric.", "The remaining notes are on the crystal's structure and ground state.", "The crystal lies 35 meV per atom above another structure of this formula, a measured one (COD 9012701) in space group P4/nmm."]}, "run_times": {"this_property": ["r²SCAN single point, 2 runs (8 atoms): 8 s (80 k-points) and 11 s (256 k-points) on 4 vCPUs (AMD EPYC).", "r²SCAN single point with band energies, 3 runs (8 atoms, 80 k-points): from 7 s (bands at 17 k-points) to 14 s (bands at 99 k-points) on 4 vCPUs (AMD EPYC), summing to 29 s.", "r²SCAN+SOC single point with band energies, 6 runs (8 atoms, 80 k-points): from 7 s (bands at 15 k-points) to 32 s (bands at 165 k-points) on 16 vCPUs (Intel Xeon), summing to 1.9 min.", "r²SCAN+SOC single point with band energies, 2 runs (8 atoms, 80 k-points): 21 s (bands at 10 k-points) and 22 s (bands at 6 k-points) on 4 vCPUs (Intel Xeon).", "Gaussian-process model of a hybrid's correction to the bands, 3 runs: 1 to 2 s each on 4 vCPUs (AMD EPYC), summing to 5 s.", "HSE06+SOC single point with band energies, 2 runs (8 atoms, 36 k-points, light settings): 55 s (bands at 17 k-points) and 1.9 min (bands at 21 k-points) on 16 vCPUs (Intel Xeon).", "r²SCAN+SOC single point with band energies, 8 runs (8 atoms, 80 k-points): from 27 s (bands at 170 k-points) to 36 s (bands at 171 k-points) on 16 vCPUs (Intel Xeon), summing to 4.4 min.", "BoltzTraP2, band interpolation and Boltzmann transport, 3 runs (8 atoms, 8 bands): from 57 s (943 irreducible k-points) to 91 s (1,762 irreducible k-points) on 4 vCPUs (AMD EPYC), summing to 3.8 min.", "Together these used 2.8 vCPU-hours."]}}